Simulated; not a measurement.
{"formula": "AuSb2As", "space_group": "R-3m", "property": "optical response and colour of a metal", "method": {"name": "r²SCAN", "program": "dft", "known_error": "In our tests on 21 metals, its reflectance near 633 nm missed the measured one by 4 percentage points in the median, but by 19 to 28 in copper, TiN and AuAl₂, and in an earlier test by 38 in VN."}, "notes": ["The spectrum is that of independent particles, without local fields or spin–orbit coupling. The free electrons' damping isn't calculated, but taken as 0.1 eV. The transitions between bands are smeared by 0.1 eV, and their lifetimes, which would smooth peaks and dips, are left out.", "A reflectance is a flat surface's at normal incidence, and the colour is that of its mirror reflection in daylight. They and ε are means over polarisations. The film is free-standing and has that mean ε, and the sunlight is AM1.5G. The sphere is far smaller than the wavelength, and a value for a range is a mean over photon energy.", "r²SCAN puts the filled d bands of Au too high, so any transitions from them begin too low, in a true metal by some tenths of an eV.", "The lowest plasmon is taken as the first energy at which ε₁ rises through zero with an ε₂ under 2, or under 5 if that zero is sharp. The strongest peak of energy loss can lie far higher. Over 8 eV ε₁ often grazes zero, so the plasmon can be many eV wide, and another zero could have counted. Its energy hasn't been tested against measurement."], "values": {"unscreened_plasma_energy_of_free_electrons_eV": 9.2, "polarisation_of_plasmon_and_onset": "none, as they are those of the mean ε", "lowest_plasmon_eV": 16.08, "interband_onset_eV": null, "reflectance_percent": {"450 nm": 87, "550 nm": 87, "633 nm": 88, "650 nm": 88}, "permittivity_at_633_nm": {"ε1": -39, "ε2": 18}, "interband_ε2": {"0.5 eV": 98, "0.75 eV": 85, "1 eV": 84, "1.25 eV": 64, "1.5 eV": 31, "2 eV": 16, "3 eV": 5.1, "5 eV": 1.9}, "plasmonic_quality_−ε1/ε2_at_633_nm": 2.1, "colour_CIELAB": {"L*": 95, "a*": 0, "b*": 0, "C*": 0}, "sunlight_absorbed_by_an_opaque_piece_percent": 12, "daylight_through_a_10_nm_film_percent": 14, "width_of_hyperbolic_range_eV": 0.0, "absorption_of_a_small_sphere_in_water_um2_per_um3": {"400 to 700 nm": 4.6, "700 to 1350 nm": 0.98}, "mean_interband_ε2_from_800_to_2500_nm": 72}, "structure": {"cell": {"a": 4.019, "c": 20.242}, "sites": [["Au", "3a", 0, 0, 0], ["Sb", "6c", 0, 0, 0.2523], ["As", "3b", 0, 0, 0.5]], "relaxed_in": "r²SCAN", "starting_structure": "a calculated one from the Alexandria database"}, "ground_state": {"method": "r²SCAN", "program": "dft", "energy_above_hull_meV_per_atom": 60, "magnetic_order": "none"}, "notes_on_the_results": {"notes": ["With the transitions between bands, the lowest plasmon lies at 16.08 eV, where the mean ε₁ rises through zero and ε₂, with the free electrons' part, is 0.58.", "Up to 8 eV, the mean ε₂ of the transitions between bands has a local peak of 4.2 at 6.4 eV. It is already over 1 at 0.3 eV, the lowest energy that is looked at, so no onset is given. A clear window, in which it stays under 1 just above the plasmon, is looked for only where the plasmon lies under 5 eV.", "Between 0.5 and 5 eV, a small sphere of it in water absorbs with its most prominent peak at 4.91 eV, where its cross-section for each volume is 270 μm² per μm³ and ε is −3.5 + 1.9i. The sphere's plasmon needs ε₁ near −3.5 and a small ε₂.", "The remaining notes are on the crystal's structure and ground state.", "Another structure of this formula, one from Alexandria in space group Pmm2, lies 19 meV per atom below the crystal."]}, "run_times": {"this_property": ["r²SCAN single point with independent-particle optics (4 atoms, 784 k-points, 62 bands, k·p interpolation between the k-points): 40 s on 4 vCPUs (Intel Xeon)."]}}